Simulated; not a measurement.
{"formula": "Bi2Si2O7", "space_group": "C2/m", "property": "lattice thermal conductivity", "of": {"temperature_K": 300}, "method": {"name": "harmonic phonons by finite displacements in r²SCAN", "program": "Our DFT code for the forces and phonopy 4.13 for the interpolation, with our own scripts for the force constants and sums", "known_error": "In our tests of r²SCAN, 11 of 136 crystals with a measured structure had an imaginary mode, and in 7 crystals whose lowest mode was at 20i to 73i cm⁻¹, VASP's lay within 9 cm⁻¹ of it."}, "notes": ["Wavevectors q are in the reciprocal axes of the conventional cell. After ≡ comes the shortest equivalent one.", "The vibrations are calculated without spin–orbit coupling, which can shift them with such heavy atoms.", "The remaining notes are on the crystal's structure and ground state.", "With spin–orbit coupling a gap in r²SCAN is usually too narrow, so it needn't be nearer the real one than the gap without."], "values": {"conductivity_W_per_m_K": null}, "structure": {"cell": {"a": 7.093, "b": 9.271, "c": 4.714, "beta": 99.98}, "sites": [["Bi", "4g", 0, 0.306, 0], ["Si", "4i", 0.2185, 0, 0.4285], ["O", "2c", 0, 0, 0.5], ["O", "4i", 0.3692, 0, 0.7355], ["O", "8j", 0.2503, 0.1455, 0.251]], "relaxed_in": "r²SCAN", "starting_structure": "a calculated one, made by putting other elements into a structure from the Materials Project or the Crystallography Open Database and relaxing it with the learned potential PET-OMat"}, "ground_state": {"method": "r²SCAN", "program": "our DFT code", "energy_above_hull_meV_per_atom": 53, "magnetic_order": "none"}, "notes_on_the_results": {"notes": ["No conductivity was calculated, since the Boltzmann equation needs every phonon to be real.", "There are imaginary modes at 2 of the 9 wavevectors that were calculated. The lowest calculated mode is 49i cm⁻¹ at q = (1, 0, 1/2) ≡ (0, 1, 1/2). It has 67% of its kinetic energy on Bi, 23% on O and 11% on Si. O moves furthest. So the crystal would distort at 0 K, unless zero-point motion prevents it. Heat can make such a structure stable, which harmonic phonons can't show.", "The remaining notes are on the crystal's structure and ground state.", "Without spin–orbit coupling, a wide gap in r²SCAN of an oxide of Bi is typically within about 10% of the measured edge of absorption."]}, "run_times": {"this_property": ["Our DFT code, r²SCAN single point, 23 runs (11 atoms, 128 k-points): 14 to 25 s each on 4 vCPUs (AMD EPYC), summing to 7.7 min.", "Our DFT code, r²SCAN single point, 104 runs: from 8 s (22 atoms, 64 k-points) to 38 s (44 atoms, 32 k-points) on 16 vCPUs (AMD EPYC), summing to 32 min.", "Our DFT code, r²SCAN DFPT permittivity and Born charges with their ground state (11 atoms, 96 k-points, further k-points of its own for the field's response): 9 s on 16 vCPUs (AMD EPYC).", "phonopy, phonon spectrum and thermal properties from given force constants (11 atoms): 4 s on 4 vCPUs (AMD EPYC).", "phonopy, phonon density of states from given force constants (11 atoms): 3 s on 4 vCPUs (AMD EPYC).", "Together these used 9.1 vCPU-hours."]}}